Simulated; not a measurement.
{"fragment": "CH2CH2I", "formula": "C2H4I", "covered_by": "F*, 12 in the cell, or 11.6 a nm²", "face": "Ir(111)", "about": "Part of a network of reactions for the thermal atomic layer deposition of Ir on itself. The slab was cut from the crystal at rev-vdW-DF2's lattice (a = 3.859 Å), and is 11.1 Å thick, with its lowest 67% of atoms held. In rev-vdW-DF2's tests of this slab with Cl, CO and an adatom, a finer k-mesh than the energies' moved an energy of adsorption by up to 0.02 eV (1.0%), a wider cell (where the site was the same) by 0.05 eV (2.3%), and more held layers by 0.06 eV (2.9%), where the percentages are of those energies' mean size.", "method": "Plane-wave PAW DFT in our DFT code. rev-vdW-DF2 made the structures and vibrations, from starts that learned potentials proposed, and r²SCAN+rVV10, optB88-vdW and RPBE are single points on those structures. optB88-vdW is close kin to rev-vdW-DF2, so their agreement shows little. RPBE has no dispersion, so it binds large fragments too weakly, to the slab and to each other. A star marks what is adsorbed. Energies are electronic, with no zero-point energy unless they say so. PET-MAD ran with D3 dispersion. The slab is Ir96, with its lowest 64 atoms held, in a cell of 1.03 nm² by 27.5 Å, with a dipole correction. Its k-mesh is 2×2 shifted for structures and 3×3 shifted for energies, which are extrapolated from a Gaussian smearing of 0.2 eV. Each energy had a search for lower electronic states. rev-vdW-DF2's also tested for a magnet, and the other methods have spin only where it found one. In a bond or a structure the slab's atoms are marked (s) and the layer's (l), and z is from the slab's highest atom under the layer alone. Atoms count as bonded within 1.22 times the sum of their covalent radii plus 0.1 Å, and hollows of different stacking aren't told apart. Wavenumbers are with the slab held still, so by the reduced mass the stretch of a bond to one of its atoms is too low, by up to about half where that atom is much the lighter. The layer is held still too, so the stretch of a heavy atom's bond to one of its light atoms can be several times too low. The layer's copies are spectators, and whatever the equation names is added to them. Every structure has that same count, which stay whole on the slab but are arranged anew, and its energy is taken against the layer alone, as its own search arranged it, which needn't be the lowest way. What is added can squeeze the spectators into the rest of a small cell, which can cost more than on a wide face at this coverage. Only a metal atom that is added, bare or in a complex, may bond to spectators, and not if one of its ligands is their like. Any other bond to one counts as another species, and so as another step. Whether such a layer would form, or last at a process's temperature, isn't tested here.", "the_layer_alone_in_rev-vdW-DF2": {"copies_by_their_bonds": {"F to 1 Ir": 12}}, "known_errors": ["Against 9 binding energies of H, O and small molecules on Ru, Rh and Ir, derived from measurements, the mean absolute error was 0.33 eV (29% of the mean size) in rev-vdW-DF2, 0.49 (43%) in r²SCAN+rVV10, 0.33 (29%) in optB88-vdW and 0.29 (25%) in RPBE. In rev-vdW-DF2, all of them were too strong. RPBE's error is mostly that of NH₃ and two alkanes, which it binds too weakly or not at all. In rev-vdW-DF2, 7 differences between them of over 0.2 eV (0.61 on average) were 25% off, and 100% had the right sign. So rev-vdW-DF2 missed our pass mark (0.2 eV and 25%, with differences under 50% off and 85% right in sign). Trends between faces are barely tested. No measured case had a halogen, a precursor or a large ligand, or was on Mo or a compound.", "That check is of clean faces. Among spectators only two values were checked, water's binding among O on Ru and CO's barrier to burning among O on Rh (with 0.44 of a layer, against the measured 0.5), and the mean absolute error was 0.18 eV (20% of the mean size) in rev-vdW-DF2, 0.33 (37%) in r²SCAN+rVV10, 0.18 (21%) in optB88-vdW and 0.27 (30%) in RPBE. These are too few for a pass.", "A lower arrangement may exist. A fragment that is no step's reactant has seldom had such a start.", "Of 161 random states and tops on covered faces, a search twice as long from another seed found one lower by over 0.1 eV for 29 (18%), by 1.12 eV at most, and only a higher one for 25. It found one for 1 of the 2 that had none.", "In 14 random cases with no spin in the narrower cells, VASP's r²SCAN+rVV10 gave the saddles' heights over their two ends within 0.008 eV of this program's on average (1.0% of their mean size), and 0.04 eV at worst."], "search": "The learned potential PET-MAD relaxed 72 starts, and then 32 changes to the lowest. Some were set aside, as it bonded to a spectator (19 starts); it broke up (3 starts). Another learned potential relaxed the lowest again. DFT relaxed 3 of the proposed structures.", "reaction": "2 CH4(g) + HI(g) → CH2CH2I* + 2.5 H2(g)", "its_energy_eV": {"covered": {"rev-vdW-DF2": -0.7, "r²SCAN+rVV10": -0.91, "optB88-vdW": -0.74, "RPBE": 1.29, "range": "2.20 eV, 242% of their mean size (0.21 eV without RPBE)", "signs": "differ, but only by RPBE's"}, "clean": {"rev-vdW-DF2": 0.41, "r²SCAN+rVV10": 0.33, "optB88-vdW": 0.4, "RPBE": 1.79}}, "rise_from_the_clean_face_eV": {"rev-vdW-DF2": -1.12, "r²SCAN+rVV10": -1.24, "optB88-vdW": -1.14, "RPBE": -0.5, "range": "0.74 eV, 74% of their mean size (0.12 eV without RPBE)", "signs": "agree"}, "in_rev-vdW-DF2": {"bonded": "C to 1 Ir; I to 2 Ir", "bonded_on_the_clean_face": "C to 1 Ir; I to 1 Ir", "bonds_to_the_slab_Å": {"C1–Ir(s)": [2.12], "I7–Ir(s)": [2.68, 2.9]}, "own_bonds_Å": {"C1–H2": 1.1, "C1–H3": 1.11, "C1–C4": 1.49, "C4–H5": 1.1, "C4–H6": 1.1, "C4–I7": 2.25}, "bader_charge_e": 0.68, "bader_charges_e": {"C1": -0.15, "H2": 0.12, "H3": 0.15, "C4": -0.15, "H5": 0.08, "H6": 0.12, "I7": 0.49}, "work_function_eV": {"the_layer_alone": 8.29, "with_it": 6.78}, "wavenumbers_cm-1": "44 84 118 156 285 322 401 456 669 774 978 985 1049 1109 1193 1335 1395 2892 2946 2983 3012", "to_the_nearest_spectators_Å": ["H2–F(l) 1.94", "H3–F(l) 1.98", "H6–F(l) 2.22"], "structure_Å": "C1 0.00 0.00 2.18; H2 -1.03 0.20 2.50; H3 0.64 0.86 2.46; C4 0.58 -1.22 2.82; H5 0.51 -1.19 3.92; H6 1.60 -1.52 2.53; I7 -0.73 -3.00 2.39; Ir(s) -0.07 0.17 0.06; Ir(s) -1.46 -2.13 -0.04; Ir(s) -0.10 -4.46 -0.03; F(l) -2.88 0.21 1.92; F(l) 1.29 2.64 1.90; F(l) 2.74 0.28 1.90"}, "run_times": ["a search for a fragment's layers with the learned potential PET-MAD (118 atoms): 2,085 s on 16 vCPUs (AMD EPYC).", "anneals by molecular dynamics, and relaxations with a learned potential, and not DFT (108 atoms): 127 s on one shared H100.", "relaxations with a learned potential, and not DFT, 2 runs (108 to 115 atoms): 1 s each on one shared H100.", "rev-vdW-DF2 relaxation of a slab in our DFT code, 7 runs (108 to 115 atoms): 71 to 428 s each on 16 vCPUs (AMD EPYC, Intel Xeon).", "rev-vdW-DF2 single point on a slab in our DFT code, with a search for lower electronic states, 3 runs (108 to 115 atoms): 63 to 752 s each on 16 vCPUs (AMD EPYC, Intel Xeon).", "a search for a fragment's poses with the learned potential PET-MAD (103 atoms): 486 s on 16 vCPUs (AMD EPYC).", "a search for a fragment's poses among spectators with the learned potential PET-MAD (115 atoms): 410 s on 16 vCPUs (AMD EPYC).", "r²SCAN+rVV10 single point on a slab in our DFT code, with a search for lower electronic states, 2 runs (108 to 115 atoms): 291 to 305 s each on 16 vCPUs (AMD EPYC).", "optB88-vdW single point on a slab in our DFT code, with a search for lower electronic states, 2 runs (108 to 115 atoms): 67 to 156 s each on 16 vCPUs (AMD EPYC, Intel Xeon).", "RPBE single point on a slab in our DFT code, with a search for lower electronic states, 2 runs (108 to 115 atoms): 52 to 84 s each on 16 vCPUs (AMD EPYC).", "rev-vdW-DF2 force constants of an adsorbate by finite differences in our DFT code, 2 runs (115 atoms): 607 to 608 s each on 16 vCPUs (AMD EPYC, Intel Xeon)."]}